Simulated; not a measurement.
{"title": "Electromigration: the electrons' wind on dissolved Co as it jumps into a vacancy of W", "method": "Plane-wave PAW DFT, at 570 eV with a Fermi–Dirac smearing of 0.1 eV and no spin–orbit coupling, in a cell of 64 sites at the cold lattice. r²SCAN relaxed this named jump's ends, from shaken starts, and its path, by a nudged elastic band of five images, and searched its start and top for lower electronic states. Other routes through the crystal weren't searched here. On a spline through that band, and with no further relaxation, 17 images (half of them by symmetry) gave self-consistent Hamiltonians on 5×5×5 k-points, which the program projected on s, p and d orbitals on 2×2×2. The highest energy is that of a parabola through the top three. The wind is from our own script, and not from that program. It sets each Hamiltonian into the infinite crystal, solves for the scattered waves at the Fermi level (broadened by 0.06 eV) to all orders, fills them as a current would with one relaxation time for all, in both spins, and sums their work on the atom and its yielding neighbours. Between images it interpolates the Hamiltonians by a cubic, and takes more points of that wherever the force peaks. PBEsol and RPBE take the same path, scaled to each one's own volume of the crystal, and start from the same spin state. In r²SCAN, PBEsol and RPBE we ran the images again and followed the atom's d shell. A search for lower states, which alone had fewer k-points, gave a further start at the first image and the middle one. Wherever an orbital's filling changed by over 0.2 between two images, or the shell's moment by over 0.5 μB, each one's state started a run at the other, and images were added between them unless both states lasted. The lowest state found is taken at each place, to within 2 meV. Each state has its own cubic, and a switch runs along a straight line between two Hamiltonians. This is a jump in the bulk, whereas atoms in a thin line mostly move along its boundaries and faces.", "our tests": "From cells of 64 sites to ones of 108 or 125, r²SCAN's K changed by 1 to 11% for the own atoms of Al, Cu and Mo, by 9 µΩ·cm (over half of a value near zero) for Rh's, and by 40% for Ni in NiAl. From about 100 sites to twice as many, it changed by 7% for that jump and by 4% for one of Al in CuAl2. Twice as many images changed it by 2% or less for Mn in Cu and Nb in Al3Nb, by 3 and 12 µΩ·cm (17% and nearly all, of values near zero) for Ir in IrAl and Rh in RhSi, and by 6 to 48% for Co in Cu, Rh, Ir, W and Co2Si, whose electronic state seems to switch on the way. A band of 11 images changed it by at most 5% in five crooked jumps, and twice the broadening raised Mo's by 11%. On unrelaxed jumps in PBEsol, a rough second route through the program's own linear response gave the force at the top within about 15% in Cu and Al and 35% in Mo. The single relaxation time is untested, and matters most where electrons and holes nearly cancel.", "lab check": "This method missed its lab check. Against 14 firmly measured effective charges times resistivities, nearly all in noble or simple metals, the main method had the wrong sign in 1 (sodium, whose cold cell distorted), and erred by a factor of 1.7 on average, with a wrong sign counted as tenfold. Against 14 less certain ones it had the wrong sign in 4, and the factor was 3.3. In transition metals its sign was wrong in 3 of 4. Most measurements include the direct force, and laboratories differ severalfold. We found none for Ru, Mo, Rh, Ir, W or a compound.", "host": {"formula": "W", "structure": "bcc", "space group": "Im-3m (229)", "a, b and c in r²SCAN, Å": [3.169, 3.169, 3.169]}, "jump": {"sites": "from the W site to another", "length, Å": 2.74, "in units of a, b and c": [0.5, 0.5, 0.5]}, "result": {"about": "K is the current's work over the whole jump, divided by the jump's length, the charge e and the current density. It's negative where the atom is pushed along the electrons' flow, towards the anode, and K over the metal's resistivity is the wind's part of this jump's effective charge Z*. The field's direct force isn't in it. An element's measured Z* combines all the jumps that carry it through the crystal, and a solute's also has the flow of vacancies around it.", "the wind's coefficient K, in µΩ·cm, for a current along the jump": {"r²SCAN": -54, "PBEsol": -195, "RPBE": -126}, "K with the Fermi level 0.05 eV lower and higher, in r²SCAN": [-60, -46], "direction": "As calculated, with the current along the jump, the wind pushes it along the electrons' flow in each method, and their range is 113% of their mean. K's real sign may be the opposite, since this method often had the wrong sign against the few, uncertain measurements in transition metals. This record's doubts may reach the sign too.", "the size of its mean force at 10 MA/cm², in r²SCAN, eV/µm": 0.054, "the highest energy over the start, with no current, eV": {"r²SCAN": 0.92, "PBEsol": 0.81, "RPBE": 0.76}, "rates": {"about": "The common logarithm of (kT/h) exp(−E/kT), per second, for this jump once the vacancy is there, with the highest energy as E. The prefactor is assumed, so it may be a power of ten or two off. In our tests, larger cells changed such barriers by up to 7%, or by up to about 2.5 powers of ten at 105 °C.", "105 °C": {"r²SCAN": 0.6, "PBEsol": 2.1, "RPBE": 2.8}, "400 °C": {"r²SCAN": 6.3, "PBEsol": 7.1, "RPBE": 7.5}}}, "along the path, in r²SCAN": {"the atom's progress along the jump at each image, Å": [-0.02, 0.15, 0.33, 0.5, 0.68, 0.85, 1.03, 1.2, 1.37, 1.54, 1.72, 1.89, 2.07, 2.24, 2.42, 2.59, 2.77], "energy at each image, eV": [0.0, 0.09, 0.31, 0.56, 0.68, 0.84, 0.91, 0.89, 0.88, 0.89, 0.91, 0.84, 0.68, 0.56, 0.31, 0.09, 0.0], "K in each stretch between images, µΩ·cm": [-208, -309, -155, -103, -94, 432, -2, 14, 14, -2, 434, -94, -103, -154, -310, -208], "its nearest atoms in r²SCAN, Å": {"at the start": ["3 W at 2.71", "1 W at 2.72", "3 W at 2.73", "4 W at 3.14", "2 W at 3.15"], "at the top": ["1 W at 2.60", "2 W at 2.61", "1 W at 2.70", "2 W at 2.71", "1 W at 3.11", "1 W at 3.12"]}, "its moment at each image, μB": [1.8, 1.8, 1.8, 1.8, 1.7, 1.8, 1.8, 1.8, 1.8, 1.8, 1.8, 1.8, 1.7, 1.8, 1.8, 1.8, 1.8], "the whole defect's resistivity, µΩ·cm per at.%": {"by our script, with Ziman's formula, along the jump": {"at the start": 14.8, "at the middle image": 17.3}}}, "the states of the atom's d shell": {"our tests": "Our tests above were made without following the states. With that, about 30% more images changed r²SCAN's K by at most 2 µΩ·cm (4%) for Co in Cu, Rh, Ir and W. A state that no start or search reaches would still be missed.", "r²SCAN": {"self-consistent runs": 22, "switches in the path's first half": [{"the atom's progress, Å": 0.45, "made": "where the two states' energies cross or tie", "largest change in one orbital's filling (or 0.4 of that in the moment, if more)": 0.59, "its share of K, with its mirror image's, µΩ·cm": 26}, {"the atom's progress, Å": 0.94, "made": "where the two states' energies cross or tie", "largest change in one orbital's filling (or 0.4 of that in the moment, if more)": 0.57, "its share of K, with its mirror image's, µΩ·cm": 62}]}, "PBEsol": {"self-consistent runs": 11, "switches in the path's first half": "none"}, "RPBE": {"self-consistent runs": 11, "switches in the path's first half": "none"}}, "doubts": ["Some of these results are doubtful; see the notes after them."], "series": ["The electrons' wind on dissolved Co in conductors for wiring", "The electrons' wind on atoms that jump 2.74 Å into a vacancy of W"], "structures, in r²SCAN": {"crystal": {"primitive vectors, Å": [[-1.5845, 1.5845, 1.5845], [1.5845, -1.5845, 1.5845], [1.5845, 1.5845, -1.5845]], "atoms, Å": ["W 0 0 0"], "supercell, in primitive vectors": [[4, 0, 0], [0, 4, 0], [0, 0, 4]]}, "the jump's two sites, Å": [[0.0, 0.0, 0.0], [1.5845, 1.5845, 1.5845]], "the atom and its nearest at the start, from its first site": ["Co -0.012 -0.013 -0.013", "W 1.582 -1.56 -1.56", "W -1.56 -1.559 1.582", "W -1.56 1.582 -1.561", "W -1.584 -1.584 -1.583", "W 1.576 1.576 -1.559", "W 1.576 -1.559 1.577", "W -1.559 1.576 1.575", "W -0.007 -0.006 -3.149", "W -3.149 -0.007 -0.006", "W -0.006 -3.149 -0.005", "W 3.132 0.022 0.023", "W 0.022 0.022 3.133", "W 0.02 3.135 0.021"], "the atom and its nearest at the top, from its first site": ["Co 1.048 1.051 1.059", "W -0.009 -0.01 3.185", "W -0.01 3.184 -0.01", "W 3.183 -0.01 -0.008", "W -1.552 1.573 1.572", "W 1.574 -1.552 1.574", "W 1.572 1.573 -1.549", "W 0.021 3.131 3.131", "W 3.133 0.021 3.134", "W 3.134 3.132 0.02", "W 3.166 3.167 3.165", "W -1.553 -1.552 1.569", "W -1.555 1.57 -1.556", "W 1.57 -1.553 -1.554", "W 1.589 1.589 4.735", "W 1.589 4.734 1.587", "W 4.734 1.589 1.588", "W -3.148 -0.005 -0.005", "W -0.005 -3.147 -0.004", "W -0.006 -0.005 -3.147"]}, "notes_on_the_results": {"doubts": ["In r²SCAN the atom's d shell abruptly changes its filling, so K is rough. The straight line between two Hamiltonians is an assumption, and these runs can't say whether a real atom has such states. ", "The functionals differ widely here. A magnetic defect's scattering depends on how near each puts its spin-split levels to the Fermi level, so the first one's value is no surer than the others'."]}, "run_times": ["r²SCAN relaxation of the perfect crystal (1 atoms): 5 s on 8 vCPUs (AMD EPYC).", "r²SCAN relaxations and nudged elastic band in the DFT code (63 atoms): 13,930 s on 16 vCPUs (AMD EPYC).", "r²SCAN single points along a jump, with their models in local orbitals, in the DFT code (63 atoms): 3,047 s on 16 vCPUs (AMD EPYC).", "r²SCAN single points along a jump, with their models in local orbitals, in the DFT code (63 atoms): 1,137 s on one H100.", "PBEsol stresses of the perfect crystal, for its volume, in the DFT code (1 atoms): 7 s on 8 vCPUs (AMD EPYC).", "PBEsol single points along a jump, with their models in local orbitals, in the DFT code (63 atoms): 1,666 s on 16 vCPUs (AMD EPYC).", "PBEsol single points along a jump, with their models in local orbitals, in the DFT code (63 atoms): 339 s on one H100.", "RPBE stresses of the perfect crystal, for its volume, in the DFT code (1 atoms): 7 s on 8 vCPUs (AMD EPYC).", "RPBE single points along a jump, with their models in local orbitals, in the DFT code (63 atoms): 5,662 s on 16 vCPUs (Intel Xeon).", "RPBE single points along a jump, with their models in local orbitals, in the DFT code (63 atoms): 390 s on one H100.", "r²SCAN residual resistivity in the DFT code (63 atoms): 299 s on 16 vCPUs (AMD EPYC)."]}